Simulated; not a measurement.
{"formula": "PdAu6Zn2", "space_group": "C2/m", "property": "plasma frequency and Fermi velocity", "method": {"name": "r²SCAN", "program": "The DFT code and BoltzTraP2 26.3.1", "known_error": "In our tests on 28 metals, its plasma frequencies missed the measured ones by 13% in the median and were mostly too high, most of all in the magnets Fe and FeSn, at 1.7 and 2.6 times the measured."}, "notes": ["BoltzTraP2 interpolated the bands from 2835 irreducible k-points. The sums over the Fermi surface are at 300 K, without spin–orbit coupling. The plasma frequency is Drude's, unscreened. All electrons are taken to have one mean free path λ, which isn't calculated. Correlations that make electrons heavier are left out."], "values": {"plasma_frequency_eV": 7.13, "rms_fermi_velocity_1e5_m_per_s": 10.6, "resistivity_times_mean_free_path_1e-16_ohm_m2": 10.5, "lowest_plasma_frequency_eV": 5.67, "highest_plasma_frequency_eV": 7.83, "resistivity_times_mean_free_path_along_best_axis_1e-16_ohm_m2": 8.75, "resistivity_times_mean_free_path_along_worst_axis_1e-16_ohm_m2": 16.0}, "structure": {"cell": {"a": 7.603, "b": 4.848, "c": 8.379, "beta": 102.74}, "sites": [["Pd", "2a", 0, 0, 0], ["Au", "4i", 0.0271, 0, 0.342], ["Au", "4i", 0.3241, 0, 0.8888], ["Au", "4i", 0.351, 0, 0.234], ["Zn", "4i", 0.3229, 0, 0.5704]], "relaxed_in": "r²SCAN", "starting_structure": "a calculated one from the Alexandria database"}, "ground_state": {"method": "r²SCAN", "program": "dft", "energy_above_hull_meV_per_atom": 88, "magnetic_order": "none"}, "notes_on_the_results": {"notes": ["The plasma frequency is 7.83 eV along b, 7.69 at 3° from the normal to the bc plane and 5.67 at 3° from c, with a root mean square of 7.13. On their own k-mesh, these sums have 0.29 states per eV and atom at the Fermi level.", "The resistivity times λ is 8.75 × 10⁻¹⁶ Ω m² along b, 9.13 at 4° from the normal to the bc plane and 16.0 at 4° from c, with a harmonic mean of 10.5.", "The remaining notes are on the crystal's structure and ground state.", "Another structure of this formula, one from Alexandria in space group C2/m too but with its atoms arranged differently, lies 67 meV per atom below the crystal."]}, "run_times": {"this_property": ["r²SCAN single point with band energies, 9 runs (9 atoms, 300 k-points): from 12 s (bands at 141 k-points) to 70 s (bands at 945 k-points) on 16 vCPUs (Intel Xeon), summing to 5.9 min.", "BoltzTraP2, band interpolation and Boltzmann transport, 4 runs (9 atoms): from 9 s (5 bands, 141 irreducible k-points) to 42 s (6 bands, 2,835 irreducible k-points) on 4 vCPUs (AMD EPYC), summing to 80 s.", "Together these used 99 vCPU-minutes."]}}